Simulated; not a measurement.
{"formula": "LiCuCO3", "space_group": "P2_1/c", "property": "point defect", "of": {"defect": "interstitial H"}, "method": {"name": "DD-RSH-CAM supercell at one k-point, with the atoms held where r²SCAN left them after a search in PBEsol, and corrected for its size", "program": "VASP 6.6.1, with our DFT code for the band gap and the permittivities, and pydefect 0.10.1 for the correction"}, "notes": ["Charges from +1 to −1 were calculated, in a supercell of 144 atoms whose images lie 9.3 Å apart. There, at one mean-value k-point, away from Γ, VASP relaxed twelve defect structures with PBEsol, and then, with r²SCAN, the best at each charge that the defect held. A relaxation stops, often at its first step in the second functional, once it is predicted to gain under 4 meV more in the first or 8 meV in the second, and that gain is counted. One that runs out of steps may have up to 50 meV left. The size correction (after Kumagai and Oba) uses a static permittivity of 6.3 to 9.9 by axis.", "Only its likeliest places were calculated, so a lower one may have been missed. Only the nearest neighbours are listed, so longer bonds may be left out.", "The remaining notes are on the crystal's structure and ground state.", "r²SCAN binds monovalent Cu in oxides too weakly against divalent Cu and the metal, by about 0.1 eV for each Cu atom in our test against measurement. So it makes Cu₂O unstable against CuO and Cu, though the real one is stable.", "r²SCAN puts Cu's and Ag's filled d levels too high, so such a compound's gap is typically 0.8 to 1.5 eV too narrow, and can close."], "caution": "Some of these results are doubtful; see the notes after them.", "values": {"host_band_gap_eV": 5.53, "stable_charges": [1, 0, -1], "transition_levels": [{"charges": "+1/0", "above_valence_band_eV": 0.51, "below_conduction_band_eV": 5.02}, {"charges": "0/-1", "above_valence_band_eV": 3.2, "below_conduction_band_eV": 2.33}]}, "structure": {"cell": {"a": 4.636, "b": 3.035, "c": 16.637, "beta": 95.21}, "sites": [["Li", "4e", 0.1754, 0.2492, 0.0609], ["Cu", "4e", 0.2976, 0.67, 0.7225], ["C", "4e", 0.2844, 0.17, 0.3831], ["O", "4e", 0.142, -0.0033, 0.3202], ["O", "4e", 0.1524, 0.2425, 0.445], ["O", "4e", 0.4417, 0.7386, 0.6177]], "relaxed_in": "r²SCAN", "starting_structure": "a calculated one from the Alexandria database"}, "ground_state": {"method": "r²SCAN", "program": "our DFT code", "energy_above_hull_meV_per_atom": 35, "magnetic_order": "none"}, "notes_on_the_results": {"notes": ["VASP then ran DD-RSH-CAM on three of the defect's structures and on the perfect cell, with the atoms held. Those are the states that were stable in r²SCAN or might become so, and the hybrid hasn't tested any other charge. The valence-band top is the perfect cell's highest level, moved by r²SCAN's step from its k-point to the true top, and the gap of 5.5 eV is DD-RSH-CAM's by our DFT code. DD-RSH-CAM's share of exact exchange falls from 100% at short range to 29% at long range, which is the inverse of the crystal's electronic permittivity, and is half way between at 0.3 Å. In our tests DD-RSH-CAM gives Cu₂O its measured gap, but makes those of CuCl, CuBr and CuI 0.5 to 0.8 eV too wide.", "As the Fermi level rises through the gap, the defect's charge goes from +1 to 0, then −1. (+1/0) lies 0.51 eV above the valence-band top and 5.02 eV below the conduction-band bottom. (0/−1) lies 3.20 eV above the valence-band top and 2.33 eV below the conduction-band bottom.", "Counting from the valence-band top, the study from r²SCAN's energies, in HSE06's gap of 3.6 eV, has (+1/0) at 0.89 eV; (0/−1) at 2.02 eV. That puts (+1/0) 2.67 eV and (0/−1) 1.55 eV below HSE06's conduction-band bottom.", "At a charge of +1, it has 3 Cu at 1.58 to 1.70 Å. At a charge of 0, with one unpaired electron and 79% of the atoms' spin on one Cu, it has 3 Cu at 1.59 to 1.68 Å. At a charge of −1, it has 3 Cu at 1.55 to 1.66 Å.", "At a charge of 0, DD-RSH-CAM leaves a force of 1.4 eV/Å, net of any in the perfect cell, on an atom, so that state might gain up to some tenths of an eV by relaxing.", "The remaining notes are on the crystal's structure and ground state.", "Learned potentials relaxed some other structures of this formula and put them higher, and DFT didn't calculate them, so one may still be lower."], "on_the_method": {"known_error": "This sort of defect wasn't checked systematically, but donors' levels deeper than 0.1 eV were 0.4 eV from measured ones on average, and anion vacancies' 0.2 eV."}}, "run_times": {"this_property": ["Our DFT code, r²SCAN DFPT permittivity and Born charges with their ground state (24 atoms, 70 k-points, further k-points of its own for the field's response): 38 s on 16 vCPUs (Intel Xeon).", "Our DFT code, RPA@r²SCAN dielectric matrix at one q-point with its ground state (24 atoms, 4 k-points, 973 empty bands, 150 eV screening cutoff): 28 s on 16 vCPUs (Intel Xeon).", "Our DFT code, DD-RSH-CAM single point (24 atoms, 50 k-points): 2.5 min on 16 vCPUs (Intel Xeon).", "Our DFT code, DD-RSH-CAM's screened stand-in single point with band energies (24 atoms, 50 k-points, bands at 1 k-point): 3.1 min on 16 vCPUs (Intel Xeon).", "Our DFT code, r²SCAN single point (24 atoms, 40 k-points): 17 s on 4 vCPUs (Intel Xeon).", "Our DFT code, HSE06 single point with band energies (24 atoms, 50 k-points, bands at 1 k-point): 60 s on 16 vCPUs (AMD EPYC).", "Our DFT code, r²SCAN single point with band energies (24 atoms, 100 k-points, bands at 4 k-points): 6 s on 16 vCPUs (AMD EPYC).", "Our DFT code, r²SCAN DFPT Γ-point phonons, permittivity and Born charges with their ground state (24 atoms, 70 k-points, further k-points of its own for the field's response): 49 s on 16 vCPUs (AMD EPYC).", "pydefect, finite-size charge corrections, 14 runs: 2 to 5 s each on 4 vCPUs (AMD EPYC), summing to 53 s.", "Its runs, timed or not, include those on the perfect crystal, and the semilocal search for the defect's structures."]}}